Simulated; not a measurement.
{"formula": "PdB2O4", "space_group": "I-42d", "property": "point defect", "of": {"defect": "Be on B's site", "site": ["B", "8d", 0.9992, 0.25, 0.125]}, "method": {"name": "HSE06 supercell at one k-point, with the atoms held where r²SCAN left them after a search in PBEsol, and corrected for its size", "program": "VASP 6.6.1, with our DFT code for the band gap and the permittivities, and pydefect 0.10.1 for the correction", "known_error": "Only two deep acceptors' levels were checked, which were 0.06 and 0.13 eV deeper than measured; it binds localised holes less deeply than our study in r²SCAN, by up to 2 eV in the widest gaps."}, "notes": ["Charges from +1 to −1 were calculated, in a supercell of 126 atoms whose images lie 11.7 Å apart. There, at one mean-value k-point, away from Γ, VASP relaxed nine defect structures with PBEsol, and then, with r²SCAN, the best at each charge that the defect held. A relaxation stops, often at its first step in the second functional, once it is predicted to gain under 4 meV more in the first or 8 meV in the second, and that gain is counted. One that runs out of steps may have up to 50 meV left. The size correction (after Kumagai and Oba) uses a static permittivity of 6.3 to 6.5 by axis. Of two sites it is on the one that is lowest at a charge of −1, by 0.26 eV in PBEsol. Its other charges were started only there, and on another site its levels may differ.", "Only the nearest neighbours are listed, so longer bonds may be left out.", "In such a compound of Pd, HSE06's gap may be too wide as well as too narrow, and the levels' depths err with it.", "The remaining notes are on the crystal's structure and ground state.", "In our tests on compounds of Rh, Ir, Pd, Pt or Au with oxygen or a halogen, the gap in r²SCAN was typically 30 to 50% narrower than HSE06's, which may itself be too wide."], "caution": "Some of these results are doubtful; see the notes after them.", "structure": {"cell": {"a": 11.685, "c": 5.709}, "sites": [["Pd", "4a", 0, 0, 0], ["Pd", "8d", 0.4196, 0.25, 0.125], ["B", "8d", 0.9992, 0.25, 0.125], ["B", "16e", 0.1483, 0.6846, 0.4465], ["O", "8d", 0.2487, 0.25, 0.125], ["O", "8d", 0.5893, 0.25, 0.125], ["O", "16e", 0.0698, 0.6625, 0.248], ["O", "16e", 0.0736, 0.1872, 0.2913]], "relaxed_in": "r²SCAN", "starting_structure": "a measured one from the Crystallography Open Database"}, "values": {"host_band_gap_eV": 2.92, "stable_charges": [0, -1], "further_charges_may_be_stable": true, "transition_levels": [{"charges": "0/-1", "above_valence_band_eV": null, "below_conduction_band_eV": null}]}, "ground_state": {"method": "r²SCAN", "program": "our DFT code", "energy_above_hull_meV_per_atom": 0, "magnetic_order": "none"}, "notes_on_the_results": {"notes": ["VASP then ran HSE06 on two of the defect's structures and on the perfect cell, with the atoms held. Those are the states that were stable in r²SCAN or might become so, and the hybrid hasn't tested any other charge. The valence-band top is the perfect cell's highest level, moved by r²SCAN's step from its k-point to the true top, and the gap of 2.9 eV is HSE06's by our DFT code.", "As the Fermi level rises through the gap, the defect's charge goes from 0 to −1. (0/−1) isn't settled: at a charge of 0, the study in r²SCAN, with self-interaction taken out, traps its hole, and the hybrid binds it less than that study does, and by under 0.6 eV if at all, on a structure from that study. It isn't known whether the defect can turn positive.", "Counting from the valence-band top, the study from r²SCAN's energies, in the same gap, has (0/−1) at 0.85 eV. That study's energy at a charge of 0 isn't plain r²SCAN's, whose self-interaction tends to spread a carrier. The trapped hole's energy is taken from its orbital, as calculated in the same structure without that carrier.", "At a charge of −1, it has 4 O at 1.60 Å, where B had 4 O at 1.48 Å.", "With self-interaction taken out, the study in r²SCAN traps a hole 0.85 eV from the valence-band top, at a charge of 0. Methods can differ by half an eV or more on such a carrier, even on one structure.", "These further numbers aren't settled. A state at a charge of 0 isn't counted, since a carrier is bound less than in r²SCAN with its self-interaction taken out. If it is counted, then by HSE06's own states, at 0 and −1, (0/−1) lies 0.53 eV above the valence-band top.", "No starting structure put a second hole into the first one's distortion, so a state with two may lie lower than any here, which would deepen its level or add one."]}, "run_times": {"this_property": ["Our DFT code, r²SCAN single point (42 atoms, 24 k-points): 22 s on 4 vCPUs (Intel Xeon).", "Our DFT code, HSE06 single point with band energies (42 atoms, 45 k-points, bands at 2 k-points): 4.4 min on 16 vCPUs (Intel Xeon).", "Our DFT code, r²SCAN single point with band energies (42 atoms, 45 k-points, bands at 4 k-points): 27 s on 4 vCPUs (Intel Xeon).", "Our DFT code, r²SCAN DFPT Γ-point phonons, permittivity and Born charges with their ground state (42 atoms, 81 k-points, further k-points of its own for the field's response): 5.7 min on 16 vCPUs (AMD EPYC).", "pydefect, finite-size charge corrections, 17 runs: 2 to 5 s each on 4 vCPUs, summing to 50 s.", "Its runs, timed or not, include those on the perfect crystal, and the semilocal search for the defect's structures."]}}